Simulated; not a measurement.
{"formula": "KPdCl3", "space_group": "C2/m", "property": "spin–orbit splittings at the band edges", "method": {"name": "r²SCAN with spin–orbit coupling", "program": "dft", "known_error": "In our tests on 11 semiconductors with no atom heavier than tellurium, r²SCAN's split-off energies were typically 5% under the measured ones (in Carrier and Wei, arXiv:cond-mat/0403409), while its gaps are usually too narrow, and its spin splittings have had only one test against measurement (Sakano et al., arXiv:1205.3005)."}, "notes": ["The bands, and so the gap, were made self-consistent with spin–orbit coupling, with no atom moved.", "The crystal has an inversion, which with time reversal keeps every level twofold, so no band's spins are split.", "Coordinates of k are in the reciprocal axes of the conventional cell.", "The remaining notes are on the crystal's structure and ground state.", "In our tests on compounds of Rh, Ir, Pd, Pt or Au with oxygen or a halogen, the gap in r²SCAN+rVV10 was typically 30 to 50% narrower than HSE06's, which may itself be too wide."], "values": {"r²SCAN_gap_without_the_coupling_eV": 1.66, "r²SCAN_gap_with_the_coupling_eV": 1.63, "valence_top_at": "near k = (0, 0.5, 0.5)", "conduction_bottom_at": "zone-boundary point k = (1, 0, −0.5)", "valence_spin_splitting_meV": 0, "valence_spin_splitting_coefficient_α_eV_Å": 0, "conduction_spin_splitting_meV": 0, "conduction_spin_splitting_coefficient_α_eV_Å": 0}, "structure": {"cell": {"a": 11.404, "b": 10.179, "c": 5.052, "beta": 101.85}, "sites": [["K", "4i", 0.1335, 0, 0.7877], ["Pd", "4g", 0, 0.3339, 0], ["Cl", "4i", 0.3982, 0, 0.7302], ["Cl", "8j", 0.1124, 0.1784, 0.2659]], "relaxed_in": "r²SCAN+rVV10", "starting_structure": "a calculated one from the Alexandria database"}, "ground_state": {"method": "r²SCAN+rVV10", "program": "dft", "energy_above_hull_meV_per_atom": 76, "magnetic_order": "none"}, "notes_on_the_results": {"notes": ["Without the coupling, neither edge is a threefold level that lies clear of the other bands, so no split-off energy is given.", "The remaining notes are on the crystal's structure and ground state.", "Another structure of this formula, one built by analogy in space group Ibam, lies 30 meV per atom below the crystal."]}, "run_times": {"this_property": ["r²SCAN single point, 2 runs (10 atoms): 13 s (36 k-points) and 19 s (144 k-points) on 4 vCPUs (Intel Xeon).", "r²SCAN single point with band energies (10 atoms, 36 k-points, bands at 94 k-points): 9 s on 16 vCPUs (Intel Xeon).", "r²SCAN single point with band energies, 2 runs (10 atoms, 36 k-points): 17 s (bands at 47 k-points) and 30 s (bands at 34 k-points) on 4 vCPUs (Intel Xeon).", "r²SCAN+SOC single point with band energies (10 atoms, 36 k-points, with a search for the band edges over many further k-points): 20 s on 16 vCPUs (Intel Xeon).", "Together these used 13 vCPU-minutes."]}}